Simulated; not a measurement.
{"formula": "YTa7O19", "space_group": "P-6c2", "property": "refractive index and optical absorption", "method": {"name": "r²SCAN by independent particles, moved to HSE06's gap, without excitons, local fields, phonons or spin–orbit coupling", "program": "dft", "known_error": "In our tests on 54 crystals with direct gaps over 1.2 eV, it missed the refractive index measured below the gap by 3% on average, while Abbe numbers were about a quarter too high, and absorption near the edge was often only half the measured."}, "notes": ["The onsets share the error of HSE06's gap. In our tests on 35 oxides of early transition metals to which it gave over 4 eV, HSE06's gap was always wider than the measured one, mostly an edge of absorption, by 1.0 eV on average.", "The remaining notes are on the crystal's structure and ground state.", "In a wide-gap oxide of Ti, V, Nb, Ta, Mo or W, the gap in r²SCAN is typically 0 to 15% below the measured edge of absorption, by our tests.", "With spin–orbit coupling a gap in r²SCAN is usually too narrow, so it needn't be nearer the real one than the gap without."], "caution": "Some of these results are doubtful; see the notes after them.", "structure": {"cell": {"a": 6.211, "c": 19.904}, "sites": [["Y", "2a", 0, 0, 0], ["Ta", "2c", "1/3", "2/3", 0], ["Ta", "12l", 0.0268, 0.3334, 0.1557], ["O", "4g", 0, 0, 0.1312], ["O", "4h", "1/3", "2/3", 0.1663], ["O", "6k", 0.0447, 0.29, 0.25], ["O", "12l", 0.0964, 0.378, 0.0559], ["O", "12l", 0.4205, 0.087, 0.6533]], "relaxed_in": "r²SCAN", "starting_structure": "a calculated one from the Materials Project"}, "values": {"refractive_index_at_long_wavelengths": 2.15, "electronic_permittivity": 4.62, "refractive_index_at_589_nm": 2.2, "refractive_index_at_589_nm_by_polarisation": {"across c": 2.18, "along c": 2.25}, "birefringence_at_long_wavelengths": 0.06, "birefringence_at_589_nm": 0.07, "abbe_number": 29, "onset_of_direct_absorption_at_1_per_μm_eV": 4.94, "onset_above_band_gap_eV": 0.11, "onset_of_direct_absorption_at_10_per_μm_eV": 5.29, "direct_absorption_at_589_nm_per_μm": 0, "efficiency_of_an_ideal_solar_cell_0.5_μm_thick_by_direct_absorption_percent": 0.0}, "ground_state": {"method": "r²SCAN", "program": "dft", "energy_above_hull_meV_per_atom": 0, "magnetic_order": "none"}, "notes_on_the_results": {"notes": ["Every transition is moved up by 1.04 eV, which makes the least direct gap 4.84 eV, as in HSE06. That is also its band gap, to within 0.02 eV.", "The transition across r²SCAN's least direct gap, at K, is forbidden or nearly so: its Kane energy 2|p|²/m is under 0.01 eV. The first transition at that point whose mean Kane energy is 1 eV or more lies 0.90 eV higher.", "Some polarisation reaches 1 per μm at 4.90 eV, and at 5.11 eV all of them do, a spread of 0.21 eV. By axis, it is first reached at 5.11 eV across c and 4.90 eV along c.", "Up to 12 eV, the mean ε₂, smoothed, has a peak of 7.4 at 6.5 eV.", "Spin–orbit coupling, which is left out, narrows the least direct gap by 0.09 eV, and may move the onsets by as much.", "The remaining notes are on the crystal's structure and ground state.", "The ground state's band edges weren't searched for again with spin–orbit coupling, so its gap with that may be too wide."]}, "run_times": {"this_property": ["HSE06 single point with band energies (54 atoms, 9 k-points, bands at 1 k-point): 2.5 min on 16 vCPUs (Intel Xeon).", "r²SCAN single point with independent-particle optics, 2 runs (54 atoms, 50 k-points): 75 s (1 k-point for the optics, 168 empty bands) and 28 min (228 empty bands) on 16 vCPUs (AMD EPYC).", "Together these used 8.5 vCPU-hours."]}}